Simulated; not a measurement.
{"formula": "NbO2", "space_group": "I4_1/a", "property": "surface energy and band edges", "of": {"face": "(1 0 0)", "terminations": ["2 O, with Nb at 0.92 Å beneath it as cut", "O, with O at 0.16 Å and Nb at 1.04 Å beneath it as cut"]}, "method": {"name": "r²SCAN on a slab, with HSE06 for the band edges that are marked so", "program": "dft", "known_error": "In our tests on ten faces, ionisation energies were on average 0.4 eV off in HSE06 and 0.8 in r²SCAN, and up to 1.1 and 1.7 too low (MgO), and seven faces' affinities 0.3 and 0.4 eV off on average, and up to 0.9 and 1.2; the surface energy is untested."}, "notes": ["The cut breaks 13.8 Nb–O (1.92 to 2.04 Å) bonds per nm², for the two new faces together.", "The slab's two sides differ, so its energy and stress are their means, and any pair of numbers is in the order of the terminations.", "The slab is bare and stoichiometric. A learned potential (PET-OMat) chose its cut and starting positions, from which r²SCAN relaxed it, with its middle held. A reconstruction may have been missed.", "The remaining notes are on the crystal's structure and ground state.", "A crystal with this formula and space group has been made, but this one began from another, predicted structure, and needn't have the same arrangement of atoms."], "values": {"mean_surface_energy_J_per_m2": 1.2, "ionisation_energy_eV": [5.19, 5.17], "electron_affinity_eV": [4.69, 4.67], "ionisation_energy_hse06_eV": [5.69, 5.63], "electron_affinity_hse06_eV": [4.41, 4.35], "mean_tensile_surface_stress_averaged_over_directions_N_per_m": -0.1, "outer_atoms_move_out_from_slab_middle_A": [{"O": 0.04}, {"O": -0.06}]}, "structure": {"origin_choice": 2, "cell": {"a": 9.688, "c": 5.991}, "sites": [["Nb", "16f", 0.0115, 0.0078, 0.2767], ["O", "16f", 0.1027, 0.4012, 0.0078], ["O", "16f", 0.1094, 0.3851, 0.4868]], "relaxed_in": "r²SCAN", "starting_structure": "a calculated one from the Open Quantum Materials Database", "slab": {"atoms": 120, "thickness_A": 24.2, "surface_cell": {"a": 5.99, "b": 9.69, "gamma": 90.0}}}, "ground_state": {"method": "r²SCAN", "program": "dft", "energy_above_hull_meV_per_atom": 0, "magnetic_order": "none"}, "notes_on_the_results": {"notes": ["The remaining notes are on the crystal's structure and ground state.", "At its size, the gap in r²SCAN is typically 20 to 40% too narrow, by our tests, and can be under half the real one."]}, "run_times": {"this_property": ["The learned potential PET-OMat, first guess at the structure, which DFT may not use (24 atoms): 11 s on 4 vCPUs (AMD EPYC).", "The learned potential PET-OMat, screening and relaxations of candidate slabs, 3 runs (at most 128 atoms): from 74 s (1 face) to 10 min (12 faces) on 16 vCPUs (AMD EPYC), summing to 13 min.", "r²SCAN relaxation in a fixed cell, 9 runs (cell with vacuum): from 24 s (48 atoms, 16 k-points, 8 steps) to 3.2 min (72 atoms, 49 k-points, 9 steps) on 16 vCPUs (AMD EPYC), summing to 13 min.", "r²SCAN single point, 13 runs: from 18 s (72 atoms, 6 k-points, cell with vacuum) to 3.6 min (96 atoms, 64 k-points, cell with vacuum) on 16 vCPUs (AMD EPYC), summing to 15 min.", "r²SCAN single point, 2 runs (24 atoms): 28 s (105 k-points) and 33 s (112 k-points) on 4 vCPUs (AMD EPYC).", "HSE06 single point with band energies (24 atoms, 81 k-points, bands at 2 k-points): 45 s on 16 vCPUs (AMD EPYC).", "r²SCAN single point with band energies (24 atoms, 81 k-points, bands at 1 k-point): 14 s on 4 vCPUs (AMD EPYC).", "r²SCAN single point with band energies (120 atoms, 15 k-points, bands at 18 k-points, cell with vacuum): 2.3 min on 16 vCPUs (AMD EPYC).", "HSE06 single point, 3 runs (cell with vacuum): from 2.4 min (48 atoms, 16 k-points) to 3.6 min (72 atoms, 9 k-points) on 16 vCPUs (AMD EPYC), summing to 8.8 min.", "Together these used 14 vCPU-hours.", "These runs were for 4 cuts of its faces together."]}}